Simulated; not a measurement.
{"formula": "Cs6GaSb3", "space_group": "P2_1/m", "property": "band gap", "method": {"name": "HSE06, without phonons or spin–orbit coupling, but for the values that name the coupling", "program": "dft", "known_error": "In our tests on 150 semiconductors to which it gave 1 to 4 eV, HSE06 missed the measured gap by 0.3 eV on average, and was up to about 1 eV too narrow in ionic ones."}, "notes": ["The change that spin–orbit coupling makes to the gap is from HSE06 made self-consistent with it.", "In our tests on 16 gaps under 4 eV, HSE06 with the coupling was 0.2 eV narrower than measured on average, and it can be 1 eV narrower in an ionic crystal.", "Coordinates of k are in the reciprocal axes of the conventional cell."], "values": {"band_gap_eV": 1.21, "gap_type": "indirect", "valence_top_at": "zone-boundary point k = (0.5, 0, 0)", "conduction_bottom_at": "Γ", "least_direct_gap_eV": 1.35, "least_direct_gap_at": "Γ", "band_gap_with_spin_orbit_eV": 1.16, "least_direct_gap_with_spin_orbit_eV": 1.27}, "structure": {"cell": {"a": 10.785, "b": 6.456, "c": 12.675, "beta": 101.21}, "sites": [["Cs", "2e", 0.0437, 0.25, 0.0789], ["Cs", "2e", 0.0522, 0.25, 0.4455], ["Cs", "2e", 0.3692, 0.25, 0.9811], ["Cs", "2e", 0.378, 0.25, 0.3253], ["Cs", "2e", 0.4018, 0.25, 0.6343], ["Cs", "2e", 0.7406, 0.25, 0.2162], ["Ga", "2e", 0.8249, 0.25, 0.7206], ["Sb", "2e", 0.0714, 0.25, 0.7675], ["Sb", "2e", 0.6901, 0.25, 0.876], ["Sb", "2e", 0.7127, 0.25, 0.5178]], "relaxed_in": "r²SCAN+rVV10", "starting_structure": "a measured one from the Crystallography Open Database"}, "ground_state": {"method": "r²SCAN+rVV10", "program": "dft", "energy_above_hull_meV_per_atom": 0, "band_gap_eV": 1.0, "band_gap_with_spin_orbit_eV": 0.96, "magnetic_order": "none"}, "notes_on_the_results": {"notes": ["At their nearest, the two edges' k-points lie 0.30 Å⁻¹ apart."]}, "run_times": {"this_property": ["HSE06 single point with band energies, 2 runs (20 atoms): 23 s (9 k-points, bands at 1 k-point) and 35 s (12 k-points, bands at 7 k-points) on 32 vCPUs (AMD EPYC).", "HSE06+SOC single point with band energies (20 atoms, 9 k-points, bands at 1 k-point): 9.7 min on 8 vCPUs (AMD EPYC).", "Together these used 1.8 vCPU-hours."]}}